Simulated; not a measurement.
{"formula": "Au3In2Sb", "space_group": "Immm", "property": "band gap", "method": {"name": "HSE06, without phonons or spin–orbit coupling, but for the values that name the coupling", "program": "dft", "known_error": "In our tests HSE06 closed several narrow gaps, of up to 0.3 eV, and an optical one of 0.75 eV. A zero can also be false where the real crystal has a lower symmetry."}, "values": {"band_gap_eV": 0.0, "band_gap_with_spin_orbit_eV": 0.0}, "structure": {"cell": {"a": 4.01, "b": 5.687, "c": 12.105}, "sites": [["Au", "2a", 0, 0, 0], ["Au", "4i", 0, 0, 0.3337], ["In", "4j", 0.5, 0, 0.17], ["Sb", "2d", 0.5, 0, 0.5]], "relaxed_in": "r²SCAN", "starting_structure": "a calculated one from the Alexandria database"}, "ground_state": {"method": "r²SCAN", "program": "dft", "energy_above_hull_meV_per_atom": 54, "band_gap_eV": 0.0, "band_gap_with_spin_orbit_eV": 0.0, "magnetic_order": "none"}, "notes_on_the_results": {"notes": ["When HSE06 is made self-consistent with spin–orbit coupling, there is still no gap.", "The remaining notes are on the crystal's structure and ground state.", "The crystal's relaxation began in space group C2/m with 6 atoms in the primitive cell, and ended within 0.03 Å of the higher symmetry of space group Immm.", "Another structure of this formula, one from Alexandria in space group Cmcm, lies 52 meV per atom below the crystal."]}, "run_times": {"this_property": ["HSE06 single point with band energies (6 atoms, 135 k-points, bands at 10 k-points): 11 s on 16 vCPUs (AMD EPYC).", "r²SCAN+SOC single point with band energies (6 atoms, 192 k-points, with a search for the band edges over many further k-points): 12 s on 16 vCPUs (AMD EPYC).", "HSE06+SOC single point with band energies (6 atoms, 135 k-points, bands at 4 k-points): 5.6 min on 16 vCPUs (Intel Xeon).", "Together these used 95 vCPU-minutes."]}}